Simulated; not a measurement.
{"formula": "Ba3Ga2Al2", "space_group": "Immm", "property": "plasma frequency and Fermi velocity", "method": {"name": "r²SCAN", "program": "The DFT code and BoltzTraP2 26.3.1", "known_error": "In our tests on 28 metals, its plasma frequencies missed the measured ones by 13% in the median and were mostly too high, most of all in the magnets Fe and FeSn, at 1.7 and 2.6 times the measured."}, "notes": ["BoltzTraP2 interpolated the bands from 1163 irreducible k-points. The sums over the Fermi surface are at 300 K, without spin–orbit coupling. The plasma frequency is Drude's, unscreened. All electrons are taken to have one mean free path λ, which isn't calculated. Correlations that make electrons heavier are left out.", "These are the figures of the magnetic order that is given, and can change much with that order."], "caution": "The crystal's structure or ground state is in some doubt; see the notes after the results.", "structure": {"cell": {"a": 4.502, "b": 5.2, "c": 20.196}, "sites": [["Ba", "2a", 0, 0, 0], ["Ba", "4j", 0.5, 0, 0.1842], ["Ga", "4j", 0.5, 0, 0.37], ["Al", "4i", 0, 0, 0.4331]], "relaxed_in": "r²SCAN", "starting_structure": "a calculated one from the Alexandria database"}, "values": {"plasma_frequency_eV": 2.09, "rms_fermi_velocity_1e5_m_per_s": 2.66, "resistivity_times_mean_free_path_1e-16_ohm_m2": 32.3, "lowest_plasma_frequency_eV": 0.88, "highest_plasma_frequency_eV": 2.98, "resistivity_times_mean_free_path_along_best_axis_1e-16_ohm_m2": 15.3, "resistivity_times_mean_free_path_along_worst_axis_1e-16_ohm_m2": 163, "spin_polarisation_of_current_percent": 4}, "ground_state": {"method": "r²SCAN", "program": "dft", "energy_above_hull_meV_per_atom": 51, "magnetic_order": "ferromagnetic", "kind_of_order_is_decided_in_this_method": false}, "notes_on_the_results": {"notes": ["The plasma frequency is 2.98 eV along a, 1.86 along b and 0.88 along c, with a root mean square of 2.09.", "The resistivity times λ is 15.3 × 10⁻¹⁶ Ω m² along a, 46.7 along b and 163 along c, with a harmonic mean of 32.3.", "The mean plasma frequency is 1.51 eV for the majority spin and 1.45 eV for the minority spin, which add in squares. In these sums the two spins have 0.43 and 0.37 states per eV and atom, with root-mean-square velocities of 2.60 and 2.72 × 10⁵ m/s. With one relaxation time, the current's spin polarisation is 4%, in favour of the majority spin.", "The remaining notes are on the crystal's structure and ground state.", "The magnetic order is undecided, since no order with opposed spins was tried. DFT often gives a metal weak moments that the real one lacks, so this one's may not be real."]}, "run_times": {"this_property": ["r²SCAN single point with band energies, 7 runs (7 atoms, 392 k-points, spin-polarised): from 23 s (bands at 62 k-points) to 49 s (bands at 1,163 k-points) on 16 vCPUs (AMD EPYC), summing to 3.6 min.", "BoltzTraP2, band interpolation and Boltzmann transport, 4 runs (7 atoms, 10 bands): from 4 s (62 irreducible k-points) to 11 s (1,163 irreducible k-points) on 4 vCPUs (AMD EPYC), summing to 24 s.", "Together these used 60 vCPU-minutes."]}}